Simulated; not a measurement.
{"formula": "Hf3Ir2Sn3", "space_group": "P-62m", "property": "Mössbauer parameters", "of": {"nucleus": "119Sn"}, "method": {"name": "r²SCAN", "program": "dft", "known_error": "In our tests its isomer shifts missed 27 measured ones by 0.12 mm/s on average, and its splittings were typically a quarter off, and too large for tin(II)."}, "notes": ["The parameters are for atoms at rest. Velocities are for the γ ray of 23.87 keV. The splitting has the sign of eQVzz, for the excited level's tabulated quadrupole moment Q of −132 mb (Stone, IAEA, INDC(NDS)-0833, 2021).", "The isomer shift is against CaSnO₃ or SnO₂, from the density at the nucleus by a straight line that is fitted to the measured shifts of 27 sites. How well it ranks similar crystals hasn't been tested.", "Spin–orbit coupling is left out, which can move the gradients at and beside Hf, Ir and Sn. In our tests it moved some heavy elements' by next to nothing, and Bi's in Bi₂Se₃ by over half."], "structure": {"cell": {"a": 7.6, "c": 3.168}, "sites": [["Hf", "3f", 0.3919, 0, 0], ["Ir", "2d", "1/3", "2/3", 0.5], ["Sn", "3g", 0.7478, 0, 0.5]], "relaxed_in": "r²SCAN", "starting_structure": "a calculated one from the Alexandria database"}, "values": {"sites": {"Sn": {"isomer_shift_mm_per_s": 1.78, "quadrupole_splitting_mm_per_s": 0.8, "Vzz_1e21_V_per_m2": -9.61, "asymmetry": 0.01, "Vzz_axis": "at right angles to c"}}}, "ground_state": {"method": "r²SCAN", "program": "dft", "energy_above_hull_meV_per_atom": 77, "magnetic_order": "none"}, "notes_on_the_results": {"notes": ["By Löwdin's projections, Sn's valence shell holds 1.35 s and 2.87 p electrons, of which the p orbital along the axis of Vzz holds 1.05 electrons, and the two across it 0.91 each on average. These counts move charge from anions to cations, so they compare only between sites with like neighbours, and to about 0.03 electron. In our tests an imbalance of under 0.2 electron followed the gradient poorly. In a few test crystals an s electron was worth about +3.6 mm/s of shift, and a p electron −0.4."]}, "run_times": {"this_property": ["r²SCAN single point with electric field gradients (8 atoms, 3,146 k-points): 25 s on 16 vCPUs (AMD EPYC).", "r²SCAN single point with electric field gradients (8 atoms, 1,620 k-points): 49 s on 4 vCPUs (AMD EPYC).", "r²SCAN single point (8 atoms, 784 k-points): 37 s on 4 vCPUs (AMD EPYC).", "Together these used 12 vCPU-minutes."]}}